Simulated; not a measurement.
{"series": "A free film of HfO2 with faces that come from the fluorite cube's {100}, 6 layers of cations thick, at -3% biaxial strain, bare", "what_changes": "the phase and its face", "about": "These values are gathered from the members' own records, and the series may have further members that aren't given here. A pair of members is compared in the methods that have both. The methods disagree on it if two put it in opposite orders, each by more than any stated margin, and it's otherwise too close to tell if one is within that margin. Signs are counted likewise. A percentage is null where the mean size is within the margin. Agreement between methods doesn't show that they're right.", "quantities": [{"quantity": "the mean surface energy of its two faces, in J/m²", "methods_and_checks": ["Single points, in VASP unless another code is named, on r²SCAN+rVV10 structures that the learned potential PET-MAD searched, at 0 K with static nuclei. One-shot HSE06 is HSE06's energy and levels on r²SCAN+rVV10's orbitals, without self-consistency. r²SCAN+rVV10's bare surface energies, as means over Wulff shapes, against 17 measured on oxides, nearly all by calorimetry on powders: 28% off on average (our mark is 25%), and 7 are too large in size; the changes between them are 79% off (mark 50%), and 37 of 49 go the right way. This missed our marks. The measurements disagree too: monoclinic ZrO2 has 3.45 J/m² by its heat of solution (Radha et al., 2009), and 1.93 by that of adsorbing water (Drazin and Castro, 2015). r²SCAN+rVV10's shifts of the outer atoms, against 18 from diffraction on TiO2, Al2O3, MgO and ZnO: 64% off on average (our mark is 40%), and 12 are too large in size; 16 of 18 have the right sign. This missed our marks. A search with twice the effort, from another seed, found a lower form, by over 0.02 J/m², in 0 of 40 bare films that keep their phase. The largest gain was 0.00 J/m², or 0% of their mean surface energy. The records give the forms so found, but a film with no such start may have missed as much."], "members": [{"member": "antipolar orthorhombic (Pbca), (001)", "note": "A film that we count as having left this phase is 0.12 J/m² lower in r²SCAN+rVV10. Any faces with which it leaves its phase are passed over, so its faces needn't be those that it has at other thicknesses.", "r²SCAN+rVV10": 2.248, "r²SCAN": 1.972, "PBEsol": 1.853, "LDA": 2.13, "one-shot HSE06": 1.833}, {"member": "antipolar orthorhombic (Pbca), (010)", "r²SCAN+rVV10": 2.331, "r²SCAN": 2.028, "PBEsol": 1.934, "LDA": 2.23, "one-shot HSE06": 1.854}, {"member": "antipolar orthorhombic (Pbca), (100)", "note": "A film that we count as having left this phase is 0.46 J/m² lower in r²SCAN+rVV10. Any faces with which it leaves its phase are passed over, so its faces needn't be those that it has at other thicknesses. It may be partway to the polar orthorhombic (Pca2₁) phase, whose crystal, turned and evenly strained, fits its middle better than its own does: the atoms are a root-mean-square 0.23 Å off, against 0.25. It lies on another cut of the crystal than the one that breaks the fewest bonds, on which it ended higher or left its phase. Like films may lie on either cut, and a difference between them can be mainly due to that. Though it passes our marks, it may lie between the polar and antipolar phases, so its energy and stress aren't counted as its faces' own."}, {"member": "monoclinic (P2₁/c), (001)", "r²SCAN+rVV10": 1.869, "r²SCAN": 1.603, "PBEsol": 1.547, "LDA": 1.859, "one-shot HSE06": 1.458, "HSE06": 1.455}, {"member": "monoclinic (P2₁/c), (010)", "r²SCAN+rVV10": 1.835, "r²SCAN": 1.575, "PBEsol": 1.489, "LDA": 1.728, "one-shot HSE06": 1.409, "HSE06": 1.403}, {"member": "monoclinic (P2₁/c), (100)", "r²SCAN+rVV10": 2.307, "r²SCAN": 2.054, "PBEsol": 1.906, "LDA": 2.141, "one-shot HSE06": 1.912, "HSE06": 1.907, "PBEsol in Quantum ESPRESSO": 1.907}, {"member": "non-polar orthorhombic (Pbcn), (100)", "note": "A film that we count as having left this phase is 0.66 J/m² lower in r²SCAN+rVV10. Any faces with which it leaves its phase are passed over, so its faces needn't be those that it has at other thicknesses.", "r²SCAN+rVV10": 2.5, "r²SCAN": 2.271, "PBEsol": 2.065, "LDA": 2.322, "one-shot HSE06": 2.192, "HSE06": 2.185}, {"member": "polar orthorhombic (Pca2₁), (001)", "note": "It has left its phase, as it was cut."}, {"member": "polar orthorhombic (Pca2₁), (010)", "note": "A film that we count as having left this phase is 0.48 J/m² lower in r²SCAN+rVV10. Any faces with which it leaves its phase are passed over, so its faces needn't be those that it has at other thicknesses. It lies on another cut of the crystal than the one that breaks the fewest bonds, on which it ended higher or left its phase. Like films may lie on either cut, and a difference between them can be mainly due to that. Though it passes our marks, it may lie between the polar and antipolar phases, so its energy and stress aren't counted as its faces' own."}, {"member": "polar orthorhombic (Pca2₁), (100)", "r²SCAN+rVV10": 2.056, "r²SCAN": 1.749, "PBEsol": 1.68, "LDA": 1.973, "one-shot HSE06": 1.564, "HSE06": 1.554}, {"member": "tetragonal (P4₂/nmc), (001)", "note": "A film that we count as having left this phase is 0.06 J/m² lower in r²SCAN+rVV10.", "r²SCAN+rVV10": 1.682, "r²SCAN": 1.375, "PBEsol": 1.34, "LDA": 1.686, "one-shot HSE06": 1.231, "HSE06": 1.226}, {"member": "tetragonal (P4₂/nmc), (110)", "note": "A film that we count as having left this phase is 0.65 J/m² lower in r²SCAN+rVV10. Any faces with which it leaves its phase are passed over, so its faces needn't be those that it has at other thicknesses.", "r²SCAN+rVV10": 2.059, "r²SCAN": 1.748, "PBEsol": 1.698, "LDA": 2.067, "one-shot HSE06": 1.615, "HSE06": 1.61}], "agreement": {"margin": 0.02, "all methods": {"on_each_member's_sign": {"agree": 9, "disagree": 0}, "on_each_pair's_order": {"agree": 33, "disagree": 1, "too_close_to_tell": 2}}, "r²SCAN against r²SCAN+rVV10": {"on_each_member's_sign": {"agree": 9, "disagree": 0}, "on_each_pair's_order": {"agree": 34, "disagree": 1, "too_close_to_tell": 1}, "mean_difference": -0.279, "mean_absolute_difference_as_percent_of_the_mean_size": 13.3, "mean_absolute_difference_in_changes_between_members_as_percent_of_their_mean_size": 10.7}, "PBEsol against r²SCAN+rVV10": {"on_each_member's_sign": {"agree": 9, "disagree": 0}, "on_each_pair's_order": {"agree": 35, "disagree": 0, "too_close_to_tell": 1}, "mean_difference": -0.375, "mean_absolute_difference_as_percent_of_the_mean_size": 17.9, "mean_absolute_difference_in_changes_between_members_as_percent_of_their_mean_size": 13.1}, "LDA against r²SCAN+rVV10": {"on_each_member's_sign": {"agree": 9, "disagree": 0}, "on_each_pair's_order": {"agree": 34, "disagree": 0, "too_close_to_tell": 2}, "mean_difference": -0.0834, "mean_absolute_difference_as_percent_of_the_mean_size": 4.1, "mean_absolute_difference_in_changes_between_members_as_percent_of_their_mean_size": 25.6}, "one-shot HSE06 against r²SCAN+rVV10": {"on_each_member's_sign": {"agree": 9, "disagree": 0}, "on_each_pair's_order": {"agree": 34, "disagree": 1, "too_close_to_tell": 1}, "mean_difference": -0.424, "mean_absolute_difference_as_percent_of_the_mean_size": 20.2, "mean_absolute_difference_in_changes_between_members_as_percent_of_their_mean_size": 18.7}, "HSE06 against r²SCAN+rVV10": {"on_each_member's_sign": {"agree": 7, "disagree": 0}, "on_each_pair's_order": {"agree": 20, "disagree": 0, "too_close_to_tell": 1}, "mean_difference": -0.424, "mean_absolute_difference_as_percent_of_the_mean_size": 20.7, "mean_absolute_difference_in_changes_between_members_as_percent_of_their_mean_size": 19.7}}}, {"quantity": "the film's energy over the compound's usual crystal, in meV per cation", "methods_and_checks": ["Single points, in VASP unless another code is named, on r²SCAN+rVV10 structures that the learned potential PET-MAD searched, at 0 K with static nuclei. One-shot HSE06 is HSE06's energy and levels on r²SCAN+rVV10's orbitals, without self-consistency. r²SCAN+rVV10's bare surface energies, as means over Wulff shapes, against 17 measured on oxides, nearly all by calorimetry on powders: 28% off on average (our mark is 25%), and 7 are too large in size; the changes between them are 79% off (mark 50%), and 37 of 49 go the right way. This missed our marks. The measurements disagree too: monoclinic ZrO2 has 3.45 J/m² by its heat of solution (Radha et al., 2009), and 1.93 by that of adsorbing water (Drazin and Castro, 2015). r²SCAN+rVV10's shifts of the outer atoms, against 18 from diffraction on TiO2, Al2O3, MgO and ZnO: 64% off on average (our mark is 40%), and 12 are too large in size; 16 of 18 have the right sign. This missed our marks. A search with twice the effort, from another seed, found a lower form, by over 0.02 J/m², in 0 of 40 bare films that keep their phase. The largest gain was 0.00 J/m², or 0% of their mean surface energy. The records give the forms so found, but a film with no such start may have missed as much."], "members": [{"member": "antipolar orthorhombic (Pbca), (001)", "note": "A film that we count as having left this phase is 0.12 J/m² lower in r²SCAN+rVV10. Any faces with which it leaves its phase are passed over, so its faces needn't be those that it has at other thicknesses.", "r²SCAN+rVV10": 696.8, "r²SCAN": 660.1, "PBEsol": 610.5, "LDA": 623.9, "one-shot HSE06": 627.1}, {"member": "antipolar orthorhombic (Pbca), (010)", "r²SCAN+rVV10": 676.1, "r²SCAN": 636.9, "PBEsol": 593.6, "LDA": 615.5, "one-shot HSE06": 603.4}, {"member": "antipolar orthorhombic (Pbca), (100)", "note": "A film that we count as having left this phase is 0.46 J/m² lower in r²SCAN+rVV10. Any faces with which it leaves its phase are passed over, so its faces needn't be those that it has at other thicknesses. It may be partway to the polar orthorhombic (Pca2₁) phase, whose crystal, turned and evenly strained, fits its middle better than its own does: the atoms are a root-mean-square 0.23 Å off, against 0.25. It lies on another cut of the crystal than the one that breaks the fewest bonds, on which it ended higher or left its phase. Like films may lie on either cut, and a difference between them can be mainly due to that. Though it passes our marks, it may lie between the polar and antipolar phases, so its energy and stress aren't counted as its faces' own.", "r²SCAN+rVV10": 702.8, "r²SCAN": 652.6, "PBEsol": 616.0, "LDA": 654.7, "one-shot HSE06": 612.8, "HSE06": 611.1}, {"member": "monoclinic (P2₁/c), (001)", "r²SCAN+rVV10": 573.3, "r²SCAN": 512.8, "PBEsol": 486.9, "LDA": 531.4, "one-shot HSE06": 464.9, "HSE06": 463.0}, {"member": "monoclinic (P2₁/c), (010)", "r²SCAN+rVV10": 527.1, "r²SCAN": 476.7, "PBEsol": 439.5, "LDA": 470.9, "one-shot HSE06": 434.3, "HSE06": 433.4}, {"member": "monoclinic (P2₁/c), (100)", "r²SCAN+rVV10": 693.8, "r²SCAN": 641.8, "PBEsol": 588.6, "LDA": 614.6, "one-shot HSE06": 597.6, "HSE06": 596.2}, {"member": "non-polar orthorhombic (Pbcn), (100)", "note": "A film that we count as having left this phase is 0.66 J/m² lower in r²SCAN+rVV10. Any faces with which it leaves its phase are passed over, so its faces needn't be those that it has at other thicknesses.", "r²SCAN+rVV10": 880.9, "r²SCAN": 800.1, "PBEsol": 765.5, "LDA": 866.6, "one-shot HSE06": 752.0, "HSE06": 749.7}, {"member": "polar orthorhombic (Pca2₁), (001)", "note": "It has left its phase, as it was cut.", "r²SCAN+rVV10": 595.3, "r²SCAN": 536.1, "PBEsol": 511.8, "LDA": 556.6, "one-shot HSE06": 487.4, "HSE06": 485.5}, {"member": "polar orthorhombic (Pca2₁), (010)", "note": "A film that we count as having left this phase is 0.48 J/m² lower in r²SCAN+rVV10. Any faces with which it leaves its phase are passed over, so its faces needn't be those that it has at other thicknesses. It lies on another cut of the crystal than the one that breaks the fewest bonds, on which it ended higher or left its phase. Like films may lie on either cut, and a difference between them can be mainly due to that. Though it passes our marks, it may lie between the polar and antipolar phases, so its energy and stress aren't counted as its faces' own.", "r²SCAN+rVV10": 702.4, "r²SCAN": 651.8, "PBEsol": 615.6, "LDA": 655.2, "one-shot HSE06": 612.2, "HSE06": 610.6}, {"member": "polar orthorhombic (Pca2₁), (100)", "r²SCAN+rVV10": 634.9, "r²SCAN": 591.5, "PBEsol": 554.5, "LDA": 577.2, "one-shot HSE06": 551.0, "HSE06": 549.3}, {"member": "tetragonal (P4₂/nmc), (001)", "note": "A film that we count as having left this phase is 0.06 J/m² lower in r²SCAN+rVV10.", "r²SCAN+rVV10": 670.0, "r²SCAN": 628.5, "PBEsol": 586.5, "LDA": 597.6, "one-shot HSE06": 585.8, "HSE06": 582.7}, {"member": "tetragonal (P4₂/nmc), (110)", "note": "A film that we count as having left this phase is 0.65 J/m² lower in r²SCAN+rVV10. Any faces with which it leaves its phase are passed over, so its faces needn't be those that it has at other thicknesses.", "r²SCAN+rVV10": 749.2, "r²SCAN": 707.5, "PBEsol": 657.4, "LDA": 676.7, "one-shot HSE06": 668.0, "HSE06": 665.4}], "agreement": {"margin": 3.0, "all methods": {"on_each_member's_sign": {"agree": 12, "disagree": 0}, "on_each_pair's_order": {"agree": 60, "disagree": 3, "too_close_to_tell": 3}}, "r²SCAN against r²SCAN+rVV10": {"on_each_member's_sign": {"agree": 12, "disagree": 0}, "on_each_pair's_order": {"agree": 62, "disagree": 2, "too_close_to_tell": 2}, "mean_difference": -50.5, "mean_absolute_difference_as_percent_of_the_mean_size": 7.5, "mean_absolute_difference_in_changes_between_members_as_percent_of_their_mean_size": 13.1}, "PBEsol against r²SCAN+rVV10": {"on_each_member's_sign": {"agree": 12, "disagree": 0}, "on_each_pair's_order": {"agree": 62, "disagree": 1, "too_close_to_tell": 3}, "mean_difference": -89.7, "mean_absolute_difference_as_percent_of_the_mean_size": 13.3, "mean_absolute_difference_in_changes_between_members_as_percent_of_their_mean_size": 10.1}, "LDA against r²SCAN+rVV10": {"on_each_member's_sign": {"agree": 12, "disagree": 0}, "on_each_pair's_order": {"agree": 63, "disagree": 0, "too_close_to_tell": 3}, "mean_difference": -55.1, "mean_absolute_difference_as_percent_of_the_mean_size": 8.2, "mean_absolute_difference_in_changes_between_members_as_percent_of_their_mean_size": 21.0}, "one-shot HSE06 against r²SCAN+rVV10": {"on_each_member's_sign": {"agree": 12, "disagree": 0}, "on_each_pair's_order": {"agree": 61, "disagree": 3, "too_close_to_tell": 2}, "mean_difference": -92.2, "mean_absolute_difference_as_percent_of_the_mean_size": 13.7, "mean_absolute_difference_in_changes_between_members_as_percent_of_their_mean_size": 18.7}, "HSE06 against r²SCAN+rVV10": {"on_each_member's_sign": {"agree": 10, "disagree": 0}, "on_each_pair's_order": {"agree": 44, "disagree": 0, "too_close_to_tell": 1}, "mean_difference": -98.3, "mean_absolute_difference_as_percent_of_the_mean_size": 14.6, "mean_absolute_difference_in_changes_between_members_as_percent_of_their_mean_size": 14.1}}}, {"quantity": "the film's gap, in eV", "methods_and_checks": ["Single points, in VASP unless another code is named, on r²SCAN+rVV10 structures that the learned potential PET-MAD searched, at 0 K with static nuclei. One-shot HSE06 is HSE06's energy and levels on r²SCAN+rVV10's orbitals, without self-consistency. The crystals' ionisation energies in HSE06, one-shot or self-consistent, against 9 from photoemission on oxides and GaN: 7% off on average (our mark is 10%), and 3 are too large in size; the changes between them are 71% off (mark 50%), and 24 of 27 go the right way. This missed our marks. A search with twice the effort, from another seed, found a lower form, by over 0.02 J/m², in 0 of 40 bare films that keep their phase. The largest gain was 0.00 J/m², or 0% of their mean surface energy. The records give the forms so found, but a film with no such start may have missed as much. One-shot gaps are wider than self-consistent ones by 10% in TiO2, 32% in CeO2, and within 5% of them in our other compounds that had both."], "members": [{"member": "antipolar orthorhombic (Pbca), (001)", "note": "A film that we count as having left this phase is 0.12 J/m² lower in r²SCAN+rVV10. Any faces with which it leaves its phase are passed over, so its faces needn't be those that it has at other thicknesses.", "r²SCAN+rVV10": 3.81, "one-shot HSE06": 4.91}, {"member": "antipolar orthorhombic (Pbca), (010)", "r²SCAN+rVV10": 4.43, "one-shot HSE06": 5.65}, {"member": "antipolar orthorhombic (Pbca), (100)", "note": "A film that we count as having left this phase is 0.46 J/m² lower in r²SCAN+rVV10. Any faces with which it leaves its phase are passed over, so its faces needn't be those that it has at other thicknesses. It may be partway to the polar orthorhombic (Pca2₁) phase, whose crystal, turned and evenly strained, fits its middle better than its own does: the atoms are a root-mean-square 0.23 Å off, against 0.25. It lies on another cut of the crystal than the one that breaks the fewest bonds, on which it ended higher or left its phase. Like films may lie on either cut, and a difference between them can be mainly due to that. Though it passes our marks, it may lie between the polar and antipolar phases, so its energy and stress aren't counted as its faces' own.", "r²SCAN+rVV10": 4.31, "one-shot HSE06": 5.56, "HSE06": 5.45}, {"member": "monoclinic (P2₁/c), (001)", "r²SCAN+rVV10": 4.35, "one-shot HSE06": 5.57, "HSE06": 5.46}, {"member": "monoclinic (P2₁/c), (010)", "r²SCAN+rVV10": 4.35, "one-shot HSE06": 5.58, "HSE06": 5.5}, {"member": "monoclinic (P2₁/c), (100)", "r²SCAN+rVV10": 4.47, "one-shot HSE06": 5.64, "HSE06": 5.53}, {"member": "non-polar orthorhombic (Pbcn), (100)", "note": "A film that we count as having left this phase is 0.66 J/m² lower in r²SCAN+rVV10. Any faces with which it leaves its phase are passed over, so its faces needn't be those that it has at other thicknesses.", "r²SCAN+rVV10": 3.84, "one-shot HSE06": 5.05, "HSE06": 4.89}, {"member": "polar orthorhombic (Pca2₁), (001)", "note": "It has left its phase, as it was cut.", "r²SCAN+rVV10": 4.35, "one-shot HSE06": 5.58, "HSE06": 5.46}, {"member": "polar orthorhombic (Pca2₁), (010)", "note": "A film that we count as having left this phase is 0.48 J/m² lower in r²SCAN+rVV10. Any faces with which it leaves its phase are passed over, so its faces needn't be those that it has at other thicknesses. It lies on another cut of the crystal than the one that breaks the fewest bonds, on which it ended higher or left its phase. Like films may lie on either cut, and a difference between them can be mainly due to that. Though it passes our marks, it may lie between the polar and antipolar phases, so its energy and stress aren't counted as its faces' own.", "r²SCAN+rVV10": 4.31, "one-shot HSE06": 5.56, "HSE06": 5.45}, {"member": "polar orthorhombic (Pca2₁), (100)", "r²SCAN+rVV10": 4.45, "one-shot HSE06": 5.68, "HSE06": 5.58}, {"member": "tetragonal (P4₂/nmc), (001)", "note": "A film that we count as having left this phase is 0.06 J/m² lower in r²SCAN+rVV10.", "r²SCAN+rVV10": 4.5, "one-shot HSE06": 5.77, "HSE06": 5.66}, {"member": "tetragonal (P4₂/nmc), (110)", "note": "A film that we count as having left this phase is 0.65 J/m² lower in r²SCAN+rVV10. Any faces with which it leaves its phase are passed over, so its faces needn't be those that it has at other thicknesses.", "r²SCAN+rVV10": 4.24, "one-shot HSE06": 5.52, "HSE06": 5.4}], "agreement": {"margin": 0.05, "all methods": {"on_each_member's_sign": {"agree": 12, "disagree": 0}, "on_each_pair's_order": {"agree": 46, "disagree": 0, "too_close_to_tell": 20}}, "one-shot HSE06 against r²SCAN+rVV10": {"on_each_member's_sign": {"agree": 12, "disagree": 0}, "on_each_pair's_order": {"agree": 47, "disagree": 0, "too_close_to_tell": 19}, "mean_difference": 1.22, "mean_absolute_difference_as_percent_of_the_mean_size": 28.5, "mean_absolute_difference_in_changes_between_members_as_percent_of_their_mean_size": 21.6}, "HSE06 against r²SCAN+rVV10": {"on_each_member's_sign": {"agree": 10, "disagree": 0}, "on_each_pair's_order": {"agree": 29, "disagree": 0, "too_close_to_tell": 16}, "mean_difference": 1.12, "mean_absolute_difference_as_percent_of_the_mean_size": 26.0, "mean_absolute_difference_in_changes_between_members_as_percent_of_their_mean_size": 23.8}}}, {"quantity": "the crystal's ionisation energy through the film's faces, as their mean, in eV", "methods_and_checks": ["Single points, in VASP unless another code is named, on r²SCAN+rVV10 structures that the learned potential PET-MAD searched, at 0 K with static nuclei. One-shot HSE06 is HSE06's energy and levels on r²SCAN+rVV10's orbitals, without self-consistency. The crystals' ionisation energies in HSE06, one-shot or self-consistent, against 9 from photoemission on oxides and GaN: 7% off on average (our mark is 10%), and 3 are too large in size; the changes between them are 71% off (mark 50%), and 24 of 27 go the right way. This missed our marks. A search with twice the effort, from another seed, found a lower form, by over 0.02 J/m², in 0 of 40 bare films that keep their phase. The largest gain was 0.00 J/m², or 0% of their mean surface energy. The records give the forms so found, but a film with no such start may have missed as much. One-shot gaps are wider than self-consistent ones by 10% in TiO2, 32% in CeO2, and within 5% of them in our other compounds that had both."], "members": [{"member": "antipolar orthorhombic (Pbca), (001)", "note": "A film that we count as having left this phase is 0.12 J/m² lower in r²SCAN+rVV10. Any faces with which it leaves its phase are passed over, so its faces needn't be those that it has at other thicknesses.", "r²SCAN+rVV10": 7.34, "one-shot HSE06": 8.11}, {"member": "antipolar orthorhombic (Pbca), (010)", "r²SCAN+rVV10": 8.26, "one-shot HSE06": 9.01}, {"member": "antipolar orthorhombic (Pbca), (100)", "note": "A film that we count as having left this phase is 0.46 J/m² lower in r²SCAN+rVV10. Any faces with which it leaves its phase are passed over, so its faces needn't be those that it has at other thicknesses. It may be partway to the polar orthorhombic (Pca2₁) phase, whose crystal, turned and evenly strained, fits its middle better than its own does: the atoms are a root-mean-square 0.23 Å off, against 0.25. It lies on another cut of the crystal than the one that breaks the fewest bonds, on which it ended higher or left its phase. Like films may lie on either cut, and a difference between them can be mainly due to that. Though it passes our marks, it may lie between the polar and antipolar phases, so its energy and stress aren't counted as its faces' own."}, {"member": "monoclinic (P2₁/c), (001)", "r²SCAN+rVV10": 8.09, "one-shot HSE06": 8.82, "HSE06": 8.82}, {"member": "monoclinic (P2₁/c), (010)", "r²SCAN+rVV10": 8.46, "one-shot HSE06": 9.2, "HSE06": 9.24}, {"member": "monoclinic (P2₁/c), (100)", "r²SCAN+rVV10": 7.85, "one-shot HSE06": 8.6, "HSE06": 8.59}, {"member": "non-polar orthorhombic (Pbcn), (100)", "note": "A film that we count as having left this phase is 0.66 J/m² lower in r²SCAN+rVV10. Any faces with which it leaves its phase are passed over, so its faces needn't be those that it has at other thicknesses.", "r²SCAN+rVV10": 8.18, "one-shot HSE06": 8.92, "HSE06": 8.93}, {"member": "polar orthorhombic (Pca2₁), (001)", "note": "It has left its phase, as it was cut."}, {"member": "polar orthorhombic (Pca2₁), (010)", "note": "A film that we count as having left this phase is 0.48 J/m² lower in r²SCAN+rVV10. Any faces with which it leaves its phase are passed over, so its faces needn't be those that it has at other thicknesses. It lies on another cut of the crystal than the one that breaks the fewest bonds, on which it ended higher or left its phase. Like films may lie on either cut, and a difference between them can be mainly due to that. Though it passes our marks, it may lie between the polar and antipolar phases, so its energy and stress aren't counted as its faces' own."}, {"member": "polar orthorhombic (Pca2₁), (100)", "r²SCAN+rVV10": 8.17, "one-shot HSE06": 8.92, "HSE06": 8.93}, {"member": "tetragonal (P4₂/nmc), (001)", "note": "A film that we count as having left this phase is 0.06 J/m² lower in r²SCAN+rVV10.", "r²SCAN+rVV10": 8.27, "one-shot HSE06": 9.0, "HSE06": 9.03}, {"member": "tetragonal (P4₂/nmc), (110)", "note": "A film that we count as having left this phase is 0.65 J/m² lower in r²SCAN+rVV10. Any faces with which it leaves its phase are passed over, so its faces needn't be those that it has at other thicknesses.", "r²SCAN+rVV10": 8.43, "one-shot HSE06": 9.14, "HSE06": 9.19}], "agreement": {"margin": 0.05, "all methods": {"on_each_member's_sign": {"agree": 9, "disagree": 0}, "on_each_pair's_order": {"agree": 33, "disagree": 0, "too_close_to_tell": 3}}, "one-shot HSE06 against r²SCAN+rVV10": {"on_each_member's_sign": {"agree": 9, "disagree": 0}, "on_each_pair's_order": {"agree": 33, "disagree": 0, "too_close_to_tell": 3}, "mean_difference": 0.741, "mean_absolute_difference_as_percent_of_the_mean_size": 9.1, "mean_absolute_difference_in_changes_between_members_as_percent_of_their_mean_size": 5.2}, "HSE06 against r²SCAN+rVV10": {"on_each_member's_sign": {"agree": 7, "disagree": 0}, "on_each_pair's_order": {"agree": 19, "disagree": 0, "too_close_to_tell": 2}, "mean_difference": 0.754, "mean_absolute_difference_as_percent_of_the_mean_size": 9.2, "mean_absolute_difference_in_changes_between_members_as_percent_of_their_mean_size": 7.7}}}, {"quantity": "the mean surface stress, in N/m", "methods_and_checks": ["Single points, in VASP unless another code is named, on r²SCAN+rVV10 structures that the learned potential PET-MAD searched, at 0 K with static nuclei. One-shot HSE06 is HSE06's energy and levels on r²SCAN+rVV10's orbitals, without self-consistency. It hasn't been checked against measurements. A search with twice the effort, from another seed, found a lower form, by over 0.02 J/m², in 0 of 40 bare films that keep their phase. The largest gain was 0.00 J/m², or 0% of their mean surface energy. The records give the forms so found, but a film with no such start may have missed as much."], "members": [{"member": "antipolar orthorhombic (Pbca), (001)", "note": "A film that we count as having left this phase is 0.12 J/m² lower in r²SCAN+rVV10. Any faces with which it leaves its phase are passed over, so its faces needn't be those that it has at other thicknesses.", "r²SCAN+rVV10": 3.81}, {"member": "antipolar orthorhombic (Pbca), (010)", "r²SCAN+rVV10": 1.33}, {"member": "antipolar orthorhombic (Pbca), (100)", "note": "A film that we count as having left this phase is 0.46 J/m² lower in r²SCAN+rVV10. Any faces with which it leaves its phase are passed over, so its faces needn't be those that it has at other thicknesses. It may be partway to the polar orthorhombic (Pca2₁) phase, whose crystal, turned and evenly strained, fits its middle better than its own does: the atoms are a root-mean-square 0.23 Å off, against 0.25. It lies on another cut of the crystal than the one that breaks the fewest bonds, on which it ended higher or left its phase. Like films may lie on either cut, and a difference between them can be mainly due to that. Though it passes our marks, it may lie between the polar and antipolar phases, so its energy and stress aren't counted as its faces' own."}, {"member": "monoclinic (P2₁/c), (001)", "r²SCAN+rVV10": 5.22}, {"member": "monoclinic (P2₁/c), (010)", "r²SCAN+rVV10": -0.51}, {"member": "monoclinic (P2₁/c), (100)", "r²SCAN+rVV10": 0.86}, {"member": "non-polar orthorhombic (Pbcn), (100)", "note": "A film that we count as having left this phase is 0.66 J/m² lower in r²SCAN+rVV10. Any faces with which it leaves its phase are passed over, so its faces needn't be those that it has at other thicknesses.", "r²SCAN+rVV10": 8.01}, {"member": "polar orthorhombic (Pca2₁), (001)", "note": "It has left its phase, as it was cut."}, {"member": "polar orthorhombic (Pca2₁), (010)", "note": "A film that we count as having left this phase is 0.48 J/m² lower in r²SCAN+rVV10. Any faces with which it leaves its phase are passed over, so its faces needn't be those that it has at other thicknesses. It lies on another cut of the crystal than the one that breaks the fewest bonds, on which it ended higher or left its phase. Like films may lie on either cut, and a difference between them can be mainly due to that. Though it passes our marks, it may lie between the polar and antipolar phases, so its energy and stress aren't counted as its faces' own."}, {"member": "polar orthorhombic (Pca2₁), (100)", "r²SCAN+rVV10": 0.43}, {"member": "tetragonal (P4₂/nmc), (001)", "note": "A film that we count as having left this phase is 0.06 J/m² lower in r²SCAN+rVV10.", "r²SCAN+rVV10": 4.32}, {"member": "tetragonal (P4₂/nmc), (110)", "note": "A film that we count as having left this phase is 0.65 J/m² lower in r²SCAN+rVV10. Any faces with which it leaves its phase are passed over, so its faces needn't be those that it has at other thicknesses.", "r²SCAN+rVV10": 6.35}]}]}